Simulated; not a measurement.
{"material": "amorphous La₀.₈Sc₀.₂O₁.₀₉N₀.₂₇ on GaN", "family": "amorphous insulators on GaN and silicon carbide", "design": {"channel": "GaN", "host": "La", "guest": "Sc", "share": 0.2, "nitrogen": 0.2}, "what": "one cell of amorphous La₀.₈Sc₀.₂O₁.₀₉N₀.₂₇", "formula": "La32Sc8N10O45", "method": "Quenched from the melt with the learned potential PET-MAD, which also gave the vibrations, and relaxed with its cell in r²SCAN (our DFT code). The gap with vibrations is from one snapshot, so its difference from the gap at rest is noisy. A gap is at Γ. It passes over one filled level for every 20 anions, and up to as many empty ones that are spread over fewer than ten atoms. The optical permittivity is from r²SCAN in VASP.", "check_against_measurements": {"summary": "Barriers for holes were compared with 18 photoemission values from three groups, mostly of simple oxides on GaN. A change of insulator within one group's values was 0.63 eV off, against 1.03 eV for predicting no change, but among the metal oxides alone it was hardly better than predicting no change. Barriers for electrons failed the same check (1.6 eV off, no better than no change), and oxynitrides, the interface's own dipole and the other properties are unchecked.", "properties": {"barrier for holes": {"bar": "missed, with an error in a change of 0.63 eV, where 0.5 was allowed and predicting no change gives 1.03", "least_change_taken_as_resolved": "0.65 eV"}}, "failed": {"barrier for electrons": "an error in a change of 1.63 eV, against a bar of 0.50 and 1.60 for predicting no change"}}, "known_limit": "Against 12 measured cases on GaN and SiC, ten of this method's conduction edges were within about 0.8 eV, as often high as low. MgO's was about 3 eV too low, and that of an oxide of Al and Ti 1.5 eV too high. So a change in the barrier for electrons between insulators was no better than predicting none.", "caveats": ["By our own rule, a cell is partly crystallised if its cations' strongest Bragg peak is over half a perfect crystal's. Glassy ones have 0.15 to 0.4 of it, and some lie between.", "The hybrid's gaps of these glasses can miss those of real films by about 2 eV either way. Silica's is 9.9 eV against a measured 8.9 (Afanas'ev and Stesmans, 2000), and MgO's barriers on GaN are 2.3 eV for holes and 0.1 for electrons, against a measured 1.2 and 2.8 (Supardan and colleagues, 2019)."], "quench_ps": 13.8, "partly_crystallised": false, "density_g_cm3": 5.498, "optical_permittivity_zz": 4.554, "gap_ev": {"r2scan": 2.509, "hse06": 3.3, "dielectric_dependent_pbe0": 3.806, "dielectric_dependent_pbe0_with_vibrations": 3.536}, "cations": {"La": {"anions_around": 5.844, "median_bond_angstrom": 2.459}, "Sc": {"anions_around": 5.125, "median_bond_angstrom": 2.088}}, "largest_force_left_ev_angstrom": 0.052, "structure_from_learned_potential": {"lattice_angstrom": [[11.906, 0.0, 0.0], [0.0, 11.906, 0.0], [0.0, 0.0, 11.906]], "sites_fractional": [["O", 0.0659, 0.9963, 0.3547], ["O", 0.9345, 0.6524, 0.683], ["Sc", 0.4408, 0.8325, 0.0877], ["La", 0.7201, 0.1806, 0.9512], ["La", 0.5207, 0.662, 0.8731], ["N", 0.55, 0.4233, 0.8235], ["Sc", 0.6713, 0.4635, 0.3842], ["Sc", 0.2551, 0.361, 0.2497], ["La", 0.2423, 0.3675, 0.5517], ["La", 0.9812, 0.3983, 0.0142], ["La", 0.2048, 0.9453, 0.1984], ["La", 0.7856, 0.0278, 0.7049], ["O", 0.6046, 0.8218, 0.4252], ["O", 0.065, 0.2135, 0.9265], ["La", 0.5598, 0.4174, 0.0353], ["Sc", 0.4822, 0.8841, 0.3252], ["La", 0.0215, 0.8364, 0.7118], ["O", 0.9561, 0.3313, 0.5329], ["O", 0.555, 0.8315, 0.9689], ["O", 0.9986, 0.8139, 0.9268], ["N", 0.6425, 0.2957, 0.3866], ["La", 0.5093, 0.239, 0.7479], ["La", 0.9932, 0.7491, 0.1562], ["O", 0.0492, 0.6746, 0.3411], ["O", 0.7856, 0.7469, 0.0886], ["La", 0.7572, 0.684, 0.6134], ["O", 0.8337, 0.4285, 0.3194], ["O", 0.8211, 0.6566, 0.426], ["Sc", 0.4726, 0.5755, 0.2489], ["N", 0.8309, 0.864, 0.6087], ["N", 0.5359, 0.956, 0.1783], ["La", 0.485, 0.5261, 0.5957], ["La", 0.2345, 0.67, 0.4073], ["La", 0.2457, 0.315, 0.9315], ["Sc", 0.1823, 0.8081, 0.928], ["O", 0.1679, 0.4899, 0.9162], ["La", 0.7726, 0.2563, 0.5285], ["O", 0.7099, 0.6336, 0.8101], ["N", 0.1408, 0.8114, 0.5485], ["La", 0.4478, 0.1364, 0.1185], ["La", 0.9862, 0.0262, 0.9534], ["La", 0.9613, 0.5021, 0.4228], ["La", 0.3814, 0.9826, 0.8514], ["O", 0.4307, 0.3248, 0.5767], ["O", 0.3261, 0.1711, 0.8083], ["O", 0.4476, 0.0019, 0.4448], ["O", 0.3918, 0.3211, 0.0575], ["O", 0.1595, 0.3755, 0.1155], ["O", 0.347, 0.777, 0.8738], ["N", 0.3096, 0.5239, 0.2651], ["O", 0.7147, 0.4599, 0.5653], ["N", 0.8645, 0.1516, 0.3615], ["O", 0.623, 0.5013, 0.2167], ["La", 0.7501, 0.4312, 0.779], ["La", 0.0473, 0.1979, 0.4151], ["O", 0.3075, 0.8497, 0.3394], ["O", 0.4969, 0.7388, 0.2268], ["La", 0.8678, 0.6667, 0.921], ["O", 0.0255, 0.959, 0.1302], ["N", 0.362, 0.9102, 0.6602], ["O", 0.9723, 0.0402, 0.7369], ["O", 0.8491, 0.87, 0.278], ["Sc", 0.3074, 0.7465, 0.6907], ["Sc", 0.9125, 0.0231, 0.2495], ["O", 0.7361, 0.2352, 0.7526], ["O", 0.6084, 0.108, 0.5983], ["O", 0.7756, 0.3646, 0.9899], ["O", 0.538, 0.5693, 0.4134], ["O", 0.1687, 0.9651, 0.8614], ["O", 0.83, 0.0929, 0.1109], ["O", 0.4928, 0.7046, 0.6793], ["O", 0.7905, 0.9947, 0.8955], ["O", 0.6109, 0.2325, 0.1092], ["O", 0.3381, 0.9737, 0.0516], ["La", 0.0943, 0.5337, 0.7447], ["La", 0.2516, 0.9679, 0.5018], ["O", 0.4454, 0.5885, 0.0524], ["O", 0.1612, 0.7135, 0.7834], ["N", 0.1932, 0.7705, 0.1023], ["La", 0.7647, 0.2636, 0.2294], ["O", 0.1878, 0.1589, 0.5497], ["La", 0.7031, 0.7231, 0.2866], ["La", 0.1358, 0.1489, 0.739], ["La", 0.5443, 0.9115, 0.5867], ["La", 0.2445, 0.5749, 0.079], ["N", 0.2849, 0.5699, 0.5874], ["O", 0.3457, 0.2138, 0.2865], ["O", 0.1361, 0.3737, 0.3757], ["O", 0.5419, 0.1106, 0.9066], ["La", 0.484, 0.1955, 0.4346], ["O", 0.9829, 0.5829, 0.0678], ["O", 0.9305, 0.4864, 0.8521], ["La", 0.7022, 0.9202, 0.0633], ["La", 0.9602, 0.8312, 0.4444], ["O", 0.1693, 0.346, 0.7238]]}, "structure_after_r2scan": {"lattice_angstrom": [[11.667, 0.122, 0.282], [0.122, 12.015, -0.091], [0.282, -0.091, 12.213]], "sites_fractional": [["O", 0.063, 0.9968, 0.3518], ["O", 0.9347, 0.669, 0.7172], ["Sc", 0.4392, 0.837, 0.0878], ["La", 0.7132, 0.1709, 0.9443], ["La", 0.5226, 0.6556, 0.8821], ["N", 0.5583, 0.4028, 0.8441], ["Sc", 0.6592, 0.4537, 0.372], ["Sc", 0.2548, 0.3664, 0.2387], ["La", 0.2301, 0.3684, 0.5455], ["La", 0.9735, 0.3991, 0.0215], ["La", 0.208, 0.9401, 0.2038], ["La", 0.7755, 0.0287, 0.7244], ["O", 0.6089, 0.8251, 0.4168], ["O", 0.0649, 0.2216, 0.9334], ["La", 0.5522, 0.4055, 0.0425], ["Sc", 0.4807, 0.8786, 0.3241], ["La", 0.0265, 0.8422, 0.7166], ["O", 0.9521, 0.3371, 0.5203], ["O", 0.5646, 0.8247, 0.9789], ["O", 0.0054, 0.817, 0.9404], ["N", 0.6322, 0.2879, 0.3723], ["La", 0.5147, 0.2422, 0.7334], ["La", 0.9948, 0.756, 0.1535], ["O", 0.0475, 0.682, 0.3333], ["O", 0.7929, 0.7397, 0.0991], ["La", 0.7601, 0.6822, 0.6316], ["O", 0.8249, 0.4348, 0.3037], ["O", 0.8267, 0.6597, 0.4438], ["Sc", 0.4716, 0.5809, 0.2381], ["N", 0.8047, 0.8673, 0.6184], ["N", 0.5217, 0.9594, 0.1819], ["La", 0.4819, 0.5247, 0.5787], ["La", 0.2278, 0.6693, 0.4108], ["La", 0.2503, 0.3167, 0.9384], ["Sc", 0.1877, 0.8156, 0.9281], ["O", 0.2091, 0.4976, 0.9082], ["La", 0.7663, 0.2578, 0.5184], ["O", 0.7123, 0.6221, 0.8235], ["N", 0.1213, 0.8195, 0.5417], ["La", 0.4289, 0.1333, 0.1435], ["La", 0.989, 0.0282, 0.9615], ["La", 0.9598, 0.4967, 0.405], ["La", 0.3892, 0.9896, 0.8486], ["O", 0.4241, 0.3284, 0.574], ["O", 0.3307, 0.1763, 0.8132], ["O", 0.4473, 0.0028, 0.4393], ["O", 0.3737, 0.3184, 0.0844], ["O", 0.1471, 0.3847, 0.1159], ["O", 0.3598, 0.7865, 0.8708], ["N", 0.3068, 0.5287, 0.2616], ["O", 0.6908, 0.4523, 0.5497], ["N", 0.8702, 0.1634, 0.3505], ["O", 0.6148, 0.485, 0.2094], ["La", 0.7561, 0.4217, 0.791], ["La", 0.0547, 0.1985, 0.4087], ["O", 0.3077, 0.8438, 0.3458], ["O", 0.5126, 0.7411, 0.2197], ["La", 0.875, 0.6679, 0.9223], ["O", 0.0319, 0.9648, 0.1326], ["N", 0.3711, 0.909, 0.6568], ["O", 0.9683, 0.0439, 0.7475], ["O", 0.8467, 0.8717, 0.278], ["Sc", 0.3316, 0.7529, 0.7037], ["Sc", 0.9138, 0.0238, 0.2524], ["O", 0.744, 0.2367, 0.7361], ["O", 0.6074, 0.1215, 0.5777], ["O", 0.7747, 0.349, 0.9911], ["O", 0.5351, 0.5768, 0.4], ["O", 0.1705, 0.9687, 0.8611], ["O", 0.8273, 0.0886, 0.1172], ["O", 0.4988, 0.6841, 0.6878], ["O", 0.7952, 0.9868, 0.9136], ["O", 0.5995, 0.2104, 0.0944], ["O", 0.3405, 0.9858, 0.0461], ["La", 0.1115, 0.5411, 0.7547], ["La", 0.2501, 0.9636, 0.5071], ["O", 0.4471, 0.5851, 0.0552], ["O", 0.1726, 0.7246, 0.7833], ["N", 0.2091, 0.7787, 0.0977], ["La", 0.7592, 0.2574, 0.2201], ["O", 0.1808, 0.1528, 0.5533], ["La", 0.7097, 0.711, 0.2973], ["La", 0.1318, 0.1582, 0.7432], ["La", 0.5613, 0.9293, 0.5723], ["La", 0.2374, 0.5785, 0.0825], ["N", 0.273, 0.5601, 0.5807], ["O", 0.3229, 0.2141, 0.3001], ["O", 0.1321, 0.378, 0.367], ["O", 0.573, 0.0823, 0.8346], ["La", 0.4735, 0.1949, 0.4352], ["O", 0.0013, 0.5895, 0.0604], ["O", 0.9365, 0.4831, 0.8613], ["La", 0.7062, 0.9129, 0.0802], ["La", 0.9488, 0.8335, 0.4464], ["O", 0.1594, 0.3491, 0.7196]]}, "run_times": ["r²SCAN and HSE06 on the channel's crystal in our DFT code (4 atoms): 11 s on 16 vCPUs (Intel Xeon).", "melt, quench and vibrations of the glass with PET-MAD, 6 runs (95 atoms): 1,102 to 1,860 s each on 4 vCPUs (AMD EPYC, Intel Xeon).", "r²SCAN relaxation of the glass in our DFT code, 6 runs (95 atoms): 189 to 682 s each on 16 vCPUs (AMD EPYC, Intel Xeon).", "levels of the glass in our DFT code, once with HSE06 and twice with dielectric-dependent PBE0, 6 runs (95 atoms): 305 to 1,745 s each on 16 vCPUs (AMD EPYC, Intel Xeon).", "melt and quench of the insulator on the channel with PET-MAD, 10 runs (273 atoms): 618 to 2,883 s each on 16 vCPUs (AMD EPYC, Intel Xeon).", "r²SCAN relaxation of the stack in our DFT code, 10 runs (363 atoms): 560 to 1,389 s each on 16 vCPUs (AMD EPYC, Intel Xeon)."]}